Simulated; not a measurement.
{"formula": "CdTe", "space_group": "F-43m", "property": "a dopant's or impurity's charge states, levels and formation energy", "of": {"defect": "Zn on Cd's site"}, "series": ["Guests on Cd's site in CdTe (F-43m)", "Zn on Cd's site in different crystals"], "results": {"r²SCAN+rVV10": {"method": {"name": "r²SCAN+rVV10 supercell at one k-point, searched from several starting structures in PBEsol, corrected for its size, and set against HSE06's band edges, with the energies of the states that are stable or nearly so from a larger supercell of 128 atoms at four k-points", "program": "VASP 6.6.1 for the supercells and the alignment of the band edges, and our DFT code for the host's permittivities, gap in HSE06 and competing phases, with our own scripts for the search, the relaxations and the size correction", "known_error": "As it's run here, against 16 measured levels of s and p elements on a site (12 in Si or Ge), this method was 0.09 eV off on average, or 7% of the gap (34% at worst), where guessing mid-gap is 31% off. That passed our mark. It gave no value for 2 more. The tests of the method as it's run here weren't blind: the calculation, and our rules for which values count, were refined after results on those cases had been seen, though nothing was fitted to them. Formation energies were checked only for 8 interstitial 3d metals in Si, and were 0.43 eV (16%) from measured ones on average, and mostly too low.", "formation_energies": "They are VASP's, all raised by 0.01 eV, which is our DFT code's difference from it on single points at a charge of 0, each with its own elements. That is because VASP's PAW files here are lighter."}, "values": {"host_band_gap_in_HSE06_eV": 1.57, "stable_charges": [0], "transition_levels": [], "formation_energy_with_fermi_level_at_valence_band_top_eV": {"0": 0.08}, "formation_energy_with_fermi_level_in_mid_gap_eV": 0.08, "growth_for_these_energies": {"favours_the_defect": "most", "chemical_potentials_from_elements_at_0_K_eV": {"Zn": -0.04, "Cd": 0.0}, "in_equilibrium_with": ["solid ZnTe from the Materials Project"]}}, "bader_charges": {"method": "Bader's partition of r²SCAN+rVV10's density in our DFT code, on VASP's structures and spins, in units of e. They are usually much smaller than formal charges.", "by_the_cell's_charge": {"0": {"guest": 0.63, "atom_that_it_replaces": 0.61, "nearest_neighbours": [{"element": "Te", "count": 4, "mean_charge": -0.61, "in_the_perfect_crystal": -0.61}]}}}, "second_code": {"method": "Our DFT code repeated the stable states in r²SCAN+rVV10 as single points on VASP's structures and spins, with its own PAW files and its own energies of the elements. It then searched each for a lower electronic state, with the spin free and the atoms held. The structures, the band edges, any change in a larger supercell and any hydrogen-like estimate are taken from the first calculation, so those aren't checked.", "formation_energy_from_the_elements_in_mid_gap": {"VASP_eV": 0.03, "dft_eV": 0.04}, "search_by_charge": {"0": "It found no state more than 0.05 eV lower."}}}, "HSE06": {"method": {"name": "HSE06 supercell at one k-point, with the atoms relaxed from where r²SCAN+rVV10 left them after a search in PBEsol, and corrected for its size, with r²SCAN+rVV10's changes of energy in a larger supercell of 128 atoms at four k-points", "program": "Our DFT code, after the semilocal runs in VASP 6.6.1, with our own scripts for the search, the relaxations and the size correction", "known_error": "As it's run here, against 18 measured levels of s and p elements on a site (13 in Si or Ge), this method was 0.08 eV off on average, or 9% of the gap (36% at worst), and mostly too high, where guessing mid-gap is 32% off. That passed our mark. The tests of the method as it's run here weren't blind: the calculation, and our rules for which values count, were refined after results on those cases had been seen, though nothing was fitted to them."}, "values": {"host_band_gap_eV": 1.57, "stable_charges": [0], "transition_levels": []}}, "DD-RSH-CAM": {"method": {"name": "DD-RSH-CAM supercell at one k-point, with the atoms relaxed from where r²SCAN+rVV10 left them after a search in PBEsol, and corrected for its size, with r²SCAN+rVV10's changes of energy in a larger supercell of 128 atoms at four k-points", "program": "Our DFT code, after the semilocal runs in VASP 6.6.1, with our own scripts for the search, the relaxations and the size correction", "known_error": "As it's run here, against 16 measured levels of s and p elements on a site (13 in Si or Ge), this method was 0.10 eV off on average, or 10% of the gap (42% at worst), and mostly too high, where guessing mid-gap is 31% off. That passed our mark. It gave no value for 2 more. The tests of the method as it's run here weren't blind: the calculation, and our rules for which values count, were refined after results on those cases had been seen, though nothing was fitted to them."}, "values": {"host_band_gap_eV": 1.96, "stable_charges": [0], "transition_levels": []}}}, "agreement": "The functionals r²SCAN+rVV10, HSE06 and DD-RSH-CAM agree that this defect stays neutral, with no donor or acceptor level. These results aren't independent: the hybrids start from r²SCAN+rVV10's structures and spins, or from each other's, and try no other charge, and r²SCAN+rVV10 takes HSE06's band edges.", "formation_energy_from_the_elements_in_mid_gap": {"about": "The guest comes from its element at 0 K, and any atom that it replaces returns to its own, so no compound limits their chemical potentials. The Fermi level is in the middle of HSE06's gap, and each method has its own lowest charge there. The elements have r²SCAN's structures and magnetic orders in each method, but for weak moments and moves worth under 0.05 eV, and any change that r²SCAN found in a larger supercell is added in each. Unless it's noted otherwise, the r²SCAN and rev-vdW-DF2 values are VASP's, shifted by our DFT code's difference from it on single points in r²SCAN. The HSE06 value comes from the same code and supercells as its levels, with no dispersion forces. The rev-vdW-DF2 value comes from single points in VASP on r²SCAN's structures and spins, at each charge within 0.5 eV of the lowest in r²SCAN. HSE06's and rev-vdW-DF2's formation energies haven't been checked against measurements.", "r²SCAN+rVV10": {"program": "VASP, shifted towards our DFT code", "charge": 0, "energy_eV": 0.04}, "HSE06": {"program": "our DFT code", "charge": 0, "energy_eV": -0.06, "by_charge_with_fermi_level_at_valence_band_top_eV": {"0": -0.06}}, "rev-vdW-DF2": {"program": "VASP, shifted towards our DFT code", "charge": 0, "energy_eV": -0.08}, "agreement": {"on_the_sign": "too near zero to tell", "spread_eV": 0.12}}, "explaining_quantities": {"about": "These are for the first supercell, and the charges that came out stable, except those whose energy is only an estimate. Each functional relaxes from the last one's structure, and stops once it's predicted to gain under 8 meV more (16 in r²SCAN, after its first step), so distances may be a few hundredths of an Å off its own minimum, or still the last one's. One k-point can split bonds that should be equal, by as much as 6% for a soft centre in a narrow gap, and so a splitting of that size doesn't show a real distortion. A guest's move off its site may be false too. Orbitals are Kohn–Sham ones at the supercell's one k-point, which misses the band edges, and count from that functional's own valence-band top with no correction for the cell's charge, so they aren't transition levels. The nearest atoms needn't all be bonded.", "host_band_edges_on_r²SCAN+rVV10's_structure_with_the_mean_potentials_aligned": {"r²SCAN+rVV10": {"valence_band_top_eV": 0.0, "conduction_band_bottom_eV": 1.17}, "HSE06": {"valence_band_top_eV": -0.25, "conduction_band_bottom_eV": 1.32}}, "host_static_permittivity_in_r²SCAN_principal_values": [10.4, 10.4, 10.4], "r²SCAN+rVV10": {"moments_and_shares": "within VASP's atomic spheres", "nearest_atoms_of_the_replaced_atom_Å": {"Te": [2.81, 2.82, 2.83, 2.83]}, "by_charge": {"0": {"no_atom_moved_in_this_functional": true, "nearest_atoms_Å": {"Te": [2.67, 2.68, 2.69, 2.69]}, "guest_off_its_site_Å": 0.01, "largest_move_of_a_host_atom_Å": 0.15, "the_cell's_moment_μB": 0, "highest_filled_orbital": {"eV": -0.07, "percent_on_the_guest": 0}, "lowest_empty_orbital": {"eV": 2.08, "percent_on_the_guest": 3}}}}, "HSE06": {"moments_and_shares": "Hirshfeld's and Voronoi's, in our DFT code", "nearest_atoms_of_the_replaced_atom_Å": {"Te": [2.81, 2.82, 2.83, 2.83]}, "by_charge": {"0": {"no_atom_moved_in_this_functional": true, "nearest_atoms_Å": {"Te": [2.67, 2.68, 2.69, 2.69]}, "guest_off_its_site_Å": 0.01, "largest_move_of_a_host_atom_Å": 0.15, "the_cell's_moment_μB": 0, "highest_filled_orbital": {"eV": -0.11, "percent_on_the_guest": 1}, "lowest_empty_orbital": {"eV": 2.53, "percent_on_the_guest": 3}}}}, "DD-RSH-CAM": {"moments_and_shares": "Hirshfeld's and Voronoi's, in our DFT code", "nearest_atoms_of_the_replaced_atom_Å": {"Te": [2.81, 2.82, 2.83, 2.83]}, "by_charge": {"0": {"no_atom_moved_in_this_functional": true, "nearest_atoms_Å": {"Te": [2.67, 2.68, 2.69, 2.69]}, "guest_off_its_site_Å": 0.01, "largest_move_of_a_host_atom_Å": 0.15, "the_cell's_moment_μB": 0, "highest_filled_orbital": {"eV": -0.11, "percent_on_the_guest": 0}, "lowest_empty_orbital": {"eV": 2.92, "percent_on_the_guest": 3}}}}}, "structure": {"host": {"relaxed_in": "r²SCAN+rVV10", "relaxed_by": "our DFT code", "cell": {"a": 6.517}, "sites": [["Cd", "4a", 0, 0, 0], ["Te", "4c", 0.25, 0.25, 0.25]], "starting_structure": "a measured one from the Crystallography Open Database"}, "defect_in_r²SCAN+rVV10": {"supercell_vectors_Å": [[9.775, 0.0, -9.775], [0.0, 9.775, -9.775], [9.775, 9.775, 0.0]], "the_16_nearest_atoms_from_the_guest_by_charge_Å": {"0": [["Te", 1.54, 1.55, 1.54], ["Te", -1.55, 1.55, -1.54], ["Te", -1.55, -1.55, 1.55], ["Te", 1.56, -1.54, -1.55], ["Cd", -3.24, -3.22, 0.01], ["Cd", 3.24, -3.21, 0.0], ["Cd", -0.01, -3.22, 3.25], ["Cd", -3.23, 0.02, -3.23], ["Cd", 0.03, -3.23, -3.23], ["Cd", 3.23, 0.03, 3.24], ["Cd", -0.01, 3.24, -3.23], ["Cd", 3.24, 0.01, -3.23], ["Cd", -3.24, 0.01, 3.24], ["Cd", 3.22, 3.25, 0.01], ["Cd", -0.01, 3.25, 3.23], ["Cd", -3.24, 3.25, -0.02]]}}}, "notes": {"on all the methods": ["Charges from +2 to −2 were calculated, in a supercell of 54 atoms whose images lie 13.8 Å apart. There, at one mean-value k-point, away from Γ, VASP relaxed 21 defect structures with PBEsol, and then, with r²SCAN+rVV10, the best at each charge that the defect held. A relaxation stops, often at its first step in the second functional, once it is predicted to gain under 4 meV more in the first or 8 meV in the second (16 after its first step), and that gain is counted. One that runs out of steps may have up to 50 meV left. The size correction (after Kumagai and Oba) uses a static permittivity of 10.4. Of the structures in PBEsol, 4 began from random distortions, at a charge of 0. Where PBEsol left other forms near the best there, the lowest few were relaxed in r²SCAN+rVV10 too. That stage found no clearly lower state that is counted.", "At a charge of 0, it has 4 Te at 2.68 Å, where Cd had 4 Te at 2.82 Å.", "An electron that might trap itself beside it wasn't sought.", "Only the nearest neighbours are listed, so longer bonds may be left out.", "Every value leaves out spin–orbit coupling, which in r²SCAN+rVV10 narrows the host's gap by 0.26 eV (22%).", "The host was relaxed with its symmetry kept. On a coarser k-mesh that both codes took, VASP's gap with the supercell's PAW files differs from our DFT code's in HSE06 by −0.092 eV (−5.8%), and in DD-RSH-CAM by −0.060 eV (−3.1%). The conduction-band bottom is set by our DFT code's gap, so depths below it from VASP's cells would change by as much against VASP's own.", "DD-RSH-CAM's share of exact exchange comes from the electronic permittivity in r²SCAN, and wasn't made self-consistent. Fitted to the screening in the random-phase approximation on r²SCAN's bands, its inverse range is 1.14 Å⁻¹.", "The search can still miss a lower structure. In 91 settled defects of a random sample, twelve further random starting structures at each charge that they held lowered the least energy at some Fermi level by over 0.1 eV in 11, in r²SCAN's first supercell. The median of those falls was 0.4 eV (17% of the gap), and the largest 1.9 eV. Counting unstable charges too, 27 of 424 states fell by over 0.1 eV. This record's values include no such further random structures.", "To scale any error here, 0.1 eV is 6.3% of this crystal's gap in HSE06. The tests and other runs of ours that the methods' notes cite mostly used earlier builds of the programs."], "on r²SCAN+rVV10": ["Aligned by the mean electrostatic potential, HSE06's valence-band top lies 0.25 eV below r²SCAN+rVV10's, and its conduction-band bottom 0.15 eV above r²SCAN+rVV10's, whose gap is 1.17 eV with the supercell's settings. Unless it is said below, a deep level stays put while those edges move, so its depth changes by that edge's shift.", "With r²SCAN+rVV10, VASP also relaxed the states that are stable or nearly so in a larger supercell, of 128 atoms whose images lie 18.4 Å apart, and corrected them likewise. That changed their energies by −0.02 eV at 0. In that cell they and the perfect crystal were last relaxed with four k-points in place of one, which by itself changed their energies by up to 0.01 eV. The results include those changes, while the structures are the first cell's. Any other charge takes the change of the nearest one that was repeated. Counting from the valence-band top, the first cell alone gave no level in the gap.", "The defect is neutral at every Fermi level, with no level in the gap.", "With the Fermi level at the valence-band top, the formation energy is 1.24 eV at a charge of +2. By these runs that charge is never stable, and in a larger cell the defect may not keep it.", "The chemical potentials rest on energies at 0 K in r²SCAN+rVV10, by our DFT code, of the elements, the host and any competing phases, each relaxed within its symmetry and searched for lower magnetic states in small cells. Those phases were picked from lists of known and predicted crystals by earlier calculations and learned potentials' estimates, so one may have been missed. Unmeasured cells that seem to be only the host with a little of the guest weren't counted.", "The formation energy depends only on the difference between the two chemical potentials, and other pairs may give the same."], "on HSE06": ["Our DFT code then relaxed the perfect cell and two of the defect's structures in HSE06, on the same lattice but without dispersion forces. The perfect cell's atoms hardly moved. The valence-band top is the perfect cell's highest level, moved by HSE06's step from its k-point to the true top, and the gap of 1.6 eV is HSE06's by our DFT code.", "At each structure's end our DFT code searched for a lower electronic state, with the net spin free. The atoms were held in that search, so it can miss a state that is lower only once they have moved. For the states that count it found none more than 0.03 eV lower.", "With r²SCAN+rVV10, VASP also relaxed the states that are stable or nearly so in a larger supercell, of 128 atoms whose images lie 18.4 Å apart, and corrected them likewise. That changed their energies by −0.02 eV at 0. In that cell they and the perfect crystal were last relaxed with four k-points in place of one, which by itself changed their energies by up to 0.01 eV. HSE06 wasn't run in that cell, and its energies at those charges are given the same changes. Any other charge takes the change of the nearest one that was repeated.", "The defect is neutral at every Fermi level, with no level found in the gap. No positive state was found to be stable in the gap. No negative state was found to be stable in the gap.", "Counting from the valence-band top, the study from r²SCAN+rVV10's energies, in the same gap, has no level in the gap.", "The defect's own relaxation in HSE06 gained 0.02 eV at +2 and 0.00 eV at 0."], "on DD-RSH-CAM": ["Our DFT code then relaxed the perfect cell and two of the defect's structures in DD-RSH-CAM, on the same lattice but without dispersion forces. The perfect cell's atoms hardly moved. The valence-band top is the perfect cell's highest level, moved by DD-RSH-CAM's step from its k-point to the true top, and the gap of 2.0 eV is DD-RSH-CAM's by our DFT code. DD-RSH-CAM's share of exact exchange falls from 100% at short range to 13% at long range, which is the inverse of the crystal's electronic permittivity, and is half way between at 0.4 Å.", "At each structure's end our DFT code searched for a lower electronic state, with the net spin free. The atoms were held in that search, so it can miss a state that is lower only once they have moved. For the states that count it found none more than 0.03 eV lower.", "With r²SCAN+rVV10, VASP also relaxed the states that are stable or nearly so in a larger supercell, of 128 atoms whose images lie 18.4 Å apart, and corrected them likewise. That changed their energies by −0.02 eV at 0. In that cell they and the perfect crystal were last relaxed with four k-points in place of one, which by itself changed their energies by up to 0.01 eV. DD-RSH-CAM wasn't run in that cell, and its energies at those charges are given the same changes. Any other charge takes the change of the nearest one that was repeated.", "The defect is neutral at every Fermi level, with no level found in the gap. No positive state was found to be stable in the gap (though the crossing (+2/0) lies only 0.38 eV inside the valence band). No negative state was found to be stable in the gap.", "Counting from the valence-band top, the study from r²SCAN+rVV10's energies, in HSE06's gap of 1.6 eV, has no level in the gap.", "At a charge of +2 it can rearrange, but the best such structure that was found misses being stable by 0.75 eV where it comes nearest: it has 4 Te at 2.59 to 2.79 Å, where Cd had 4 Te at 2.82 Å, and lies 0.6 Å off the site, and 2 Te atoms have moved 0.9 Å off their sites, and two Te have formed a bond of 2.78 Å.", "The defect's own relaxation in DD-RSH-CAM gained 0.02 eV at +2 and 0.00 eV at 0."]}, "run_times": ["HSE06 single point, with a search for lower states, in our DFT code (54 atoms): 1,109 s on 8 vCPUs (Intel Xeon).", "HSE06 relaxation, with a search for lower states, in our DFT code, 3 runs (54 atoms): 184 to 624 s each on 8 vCPUs (AMD EPYC, Intel Xeon).", "HSE06 band edges of the host in our DFT code (2 atoms): 4 s on 16 vCPUs (AMD EPYC).", "DD-RSH-CAM single point, with a search for lower states, in our DFT code (54 atoms): 367 s on 8 vCPUs (AMD EPYC).", "DD-RSH-CAM relaxation, with a search for lower states, in our DFT code, 3 runs (54 atoms): 197 to 1,118 s each on 8 vCPUs (AMD EPYC, Intel Xeon).", "DD-RSH-CAM band edges of the host in our DFT code (2 atoms): 7 s on 16 vCPUs (AMD EPYC).", "HSE06 single point of a reference in our DFT code, 2 runs (2 atoms): 15 to 17 s each on 8 vCPUs (AMD EPYC).", "r²SCAN+rVV10 single point, with a search for lower states, in our DFT code, 2 runs (54 atoms): 79 to 98 s each on 8 vCPUs (Intel Xeon).", "r²SCAN+rVV10 single point of a reference in our DFT code, 2 runs (2 atoms): 4 s each on 8 vCPUs (AMD EPYC)."]}